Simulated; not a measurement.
{"step": "Ru(cymene)(tmm)* + O* → Ru(cyclo[C(CH(CH3)2)CHCHC(CH2)CHCH])(tmm)* + OH*", "abbreviations": {"tmm": "trimethylenemethane, C4H6", "cymene": "p-cymene, C10H14"}, "face": "Ru(0001)", "about": "Part of a network of reactions for the thermal atomic layer deposition of Ru on itself. The slab was cut from the crystal at rev-vdW-DF2's lattice (a = 2.711, c = 4.276 Å), and is 6.4 Å thick, with its lowest 50% of atoms held. In rev-vdW-DF2's tests of this slab with Cl, CO and an adatom, a finer k-mesh than the energies' moved an energy of adsorption by up to 0.01 eV (0.5%), a wider cell (where the site was the same) by 0.01 eV (0.6%), and more held layers by 0.07 eV (3.3%), where the percentages are of those energies' mean size.", "method": "Plane-wave PAW DFT in our DFT code. rev-vdW-DF2 made the structures and vibrations, from starts that learned potentials proposed, and r²SCAN+rVV10, optB88-vdW and RPBE are single points on those structures. optB88-vdW is close kin to rev-vdW-DF2, so their agreement shows little, and RPBE has no dispersion, so it binds large fragments too weakly. A star marks what is adsorbed. Each fragment is alone in its cell on a clean face, where a film that grows is crowded and rough. Energies are electronic, with no zero-point energy unless they say so. The slab is Ru100, with its lowest 50 atoms held, in a cell of 1.59 nm² by 25 Å, with a dipole correction. Its k-mesh is 2×2 shifted for structures and 3×3 shifted for energies, which are extrapolated from a Gaussian smearing of 0.2 eV. Each energy had a search for lower electronic states. rev-vdW-DF2's also tested for a magnet, and the other methods have spin only where it found one. Wavenumbers are with the slab held still, so by the reduced mass the stretch of a bond to one of its atoms is too low, by up to about half where that atom is much the lighter. Reactants and products are each at their lowest found, and apart, from runs that aren't among those timed here. For a metal complex that any cycle doses, a whole silane, H2, O2, O3 and N2O, that is only among the forms in which it lands from the gas. Atoms count as bonded within 1.22 times the sum of their covalent radii plus 0.1 Å, and hollows of different stacking aren't told apart.", "search": "The learned potential PET-MAD began 18 scans and 40 guesses with the bonds half made, and refined the lowest, which it also tried at 24 other places. Another learned potential climbed from 32 copies of the lowest tops. DFT tried 4 of the lowest paths, and a lower one may exist. Moves between sites and conformers are taken to be faster than the step. One calculator jumped between all these structures, which is the likely cause of any warning on its trajectory's energy.", "known_errors": ["Against 15 barriers of small molecules on Ru, Rh, Ir and NiAl, derived from measurements (three are those of functionals that match molecular beams, one of them RPBE), the mean absolute error was 0.41 eV (46% of the mean size) in rev-vdW-DF2, 0.50 (55%) in r²SCAN+rVV10, 0.35 (39%) in optB88-vdW and 0.16 (18%) in RPBE. On average rev-vdW-DF2 put the 7 from the gas 0.56 eV (77%) too low, the 5 splittings on the surface 0.29 eV (31%) too low and the 3 recombinations 0.28 eV (22%) too high. In rev-vdW-DF2, 29 differences between them of over 0.2 eV (0.87 on average) were 58% off, and 86% had the right sign. So rev-vdW-DF2 missed our pass mark (0.2 eV and 25%, with differences under 50% off and 85% right in sign). RPBE met it. Trends between faces are barely tested. No measured case had a halogen, a precursor or a large ligand, or was on Mo or a silicide.", "In all 26 whole reactions that were checked against tabulated enthalpies (of metal halides, carbonyls and RuO₄), all four methods put the way from the gaseous precursor to the film too far uphill, by a mean 1.6 to 1.9 eV a molecule (47% to 57% of the mean size). Their spread doesn't show this error, and how it's shared among the steps is unknown.", "A random 162 steps were searched again on PET-MAD alone, about three times as hard and from another seed. In rev-vdW-DF2 its top was over 0.1 eV lower (about 14% of a typical barrier) in 24, and that much higher in 11. Only 10 of the lower ones were converged saddles that lead to the products, and those were at most 0.5 eV lower.", "As a test of the program alone, VASP made r²SCAN+rVV10 single points on the same structures for 1099 steps of smaller fragments without spin. Its barriers differed from our DFT code's by a mean 0.004 eV (0.6% of their mean size), and by at most 0.03."], "outcome": "The top is a saddle that was converged on DFT's forces, with a negative curvature along its mode. DFT relaxations from its two sides gave the structures before and after it. Those could stop at 0.05 eV/Å, so either may be a shelf and no true minimum.", "top_above_the_reactants_eV": {"rev-vdW-DF2": 1.41, "r²SCAN+rVV10": 1.49, "optB88-vdW": 1.49, "RPBE": 1.47, "range": "0.08 eV, 5% of their mean size (0.08 eV without RPBE)"}, "reaction_energy_eV": {"rev-vdW-DF2": -2.53, "r²SCAN+rVV10": -2.8, "optB88-vdW": -2.24, "RPBE": -1.6, "range": "1.20 eV, 52% of their mean size (0.56 eV without RPBE)", "signs": "agree"}, "rates": {"about": "By transition-state theory, at kT/h over the highest in free energy of the top and the two sides, with no tunnelling, diffusion or count of equivalent paths. Where two fragments meet, a constant is per site, and is to be multiplied by both coverages. The adsorbate's atoms vibrate harmonically on a rigid slab, with imaginary modes and those under 50 cm⁻¹ raised to that, which understates the entropy of what is loosely bound.", "°C": [200, 300, 400], "forward": {"rev-vdW-DF2_zero_point_change_to_the_top_eV": -0.15, "rev-vdW-DF2_prefactor_over_the_top_at_300_°C_per_s": "3.5e+12", "log10_rate_constant_per_s": {"rev-vdW-DF2": [-1.0, 1.4, 3.1], "r²SCAN+rVV10": [-1.8, 0.7, 2.5], "optB88-vdW": [-1.9, 0.7, 2.5], "RPBE": [-1.7, 0.9, 2.6], "range": [0.9, 0.7, 0.6], "range_without_RPBE": [0.9, 0.7, 0.6]}}, "backward": {"rev-vdW-DF2_zero_point_change_to_the_top_eV": 0.03, "rev-vdW-DF2_prefactor_over_the_top_at_300_°C_per_s": "1.1e+13", "log10_rate_constant_per_s": {"rev-vdW-DF2": [-29.2, -21.8, -16.7], "r²SCAN+rVV10": [-32.9, -24.9, -19.3], "optB88-vdW": [-27.0, -20.0, -15.1], "RPBE": [-19.9, -14.2, -10.2], "range": [13.0, 10.7, 9.1], "range_without_RPBE": [5.9, 4.9, 4.2]}}}, "in_rev-vdW-DF2": {"apart": {"Ru(cymene)(tmm)*": "C to 1 Ru (×3); H to 1 Ru", "O*": "O to 3 Ru", "Ru(cyclo[C(CH(CH3)2)CHCHC(CH2)CHCH])(tmm)*": "Ru to 4 Ru; C to 1 Ru (×8); C to 2 Ru (×2)", "OH*": "O to 3 Ru"}, "along_the_path": {"before": {"eV_against_the_top_on_the_structures_mesh": -1.33, "parting_C12–H13_Å": 1.1, "forming_H13–O36_Å": 2.77, "bonded": "C to 1 Ru (×3); H to 1 Ru; O to 3 Ru"}, "top": {"eV_against_the_top_on_the_structures_mesh": 0.0, "parting_C12–H13_Å": 1.46, "forming_H13–O36_Å": 1.26, "bonded": "C to 1 Ru (×5); H to 1 Ru (×2); O to 3 Ru"}, "after": {"eV_against_the_top_on_the_structures_mesh": -1.04, "parting_C12–H13_Å": 4.68, "forming_H13–O36_Å": 0.97, "bonded": "C to 3 Ru; C to 1 Ru (×3); O to 3 Ru"}}, "at_the_top": {"bonds_to_the_slab_Å": {"C12–Ru(s)": [2.36], "H13–Ru(s)": [1.86], "C16–Ru(s)": [2.23], "C17–Ru(s)": [2.37], "C19–Ru(s)": [2.4], "H23–Ru(s)": [1.98], "C32–Ru(s)": [2.31], "O36–Ru(s)": [2.04, 2.06, 2.21]}, "own_bonds_Å": {"Ru1–C2": 2.18, "Ru1–C5": 2.03, "C2–C5": 1.44, "Ru1–C6": 2.17, "C5–C6": 1.44, "Ru1–C9": 2.17, "C5–C9": 1.44, "Ru1–C16": 2.31, "C12–C16": 1.5, "Ru1–C17": 2.29, "C16–C17": 1.47, "Ru1–C19": 2.31, "C17–C19": 1.48, "Ru1–C21": 2.2, "C19–C21": 1.45, "C21–C22": 1.52, "C22–H23": 1.14, "C22–C24": 1.53, "C22–C28": 1.53, "Ru1–C32": 2.32, "C21–C32": 1.46, "Ru1–C34": 2.24, "C16–C34": 1.46, "C32–C34": 1.46, "H13–O36": 1.26}, "bader_charge_e": -0.87, "bader_charges_e": {"Ru1": 0.68, "C2": -0.14, "C5": -0.07, "C6": -0.14, "C9": -0.14, "C12": -0.24, "C16": -0.13, "C17": -0.16, "C19": -0.18, "C21": -0.09, "C22": 0.07, "C24": 0.02, "C28": 0.02, "C32": -0.18, "C34": -0.16, "O36": -0.96}, "work_function_eV": {"clean": 5.29, "with_it": 4.16}, "d_band_centre_of_the_bonded_atoms_when_clean_eV": -1.46, "largest_move_of_a_slab_atom_Å": 0.14, "wavenumbers_cm-1": "1420i 39 50 62 67 96 96 111 113 146 159 172 176 206 218 247 278 288 304 317 332 346 362 368 373 384 390 417 429 435 447 467 486 528 566 573 609 649 719 736 749 749 757 759 785 828 842 862 872 881 885 908 920 935 936 949 975 993 1009 1013 1015 1044 1050 1079 1095 1100 1134 1161 1194 1224 1261 1267 1272 1332 1335 1344 1347 1363 1373 1381 1395 1422 1435 1439 1445 1446 1453 1457 1589 2424 2853 2928 2941 2958 2992 2993 3002 3019 3028 3030 3031 3035 3040 3097 3102 3114 3115 3119", "structure_Å": "Ru1 0.00 0.00 4.06; C2 -0.90 0.56 5.97; H3 -0.92 1.63 6.18; H4 -1.82 0.02 6.21; C5 0.35 -0.13 6.06; C6 0.31 -1.49 5.60; H7 -0.57 -2.10 5.82; H8 1.24 -2.05 5.49; C9 1.46 0.63 5.55; H10 1.49 1.70 5.72; H11 2.43 0.14 5.44; C12 2.64 -0.96 2.33; H13 3.91 -0.41 1.85; H14 3.10 -0.46 3.22; H15 2.67 -2.03 2.54; C16 1.23 -0.46 2.16; C17 0.06 -1.35 2.22; H18 0.23 -2.41 2.42; C19 -1.32 -0.84 2.37; H20 -2.06 -1.56 2.70; C21 -1.54 0.57 2.60; C22 -2.91 1.12 2.93; H23 -3.45 1.36 1.95; C24 -2.90 2.46 3.67; H25 -3.94 2.79 3.84; H26 -2.41 3.25 3.08; H27 -2.40 2.37 4.64; C28 -3.84 0.10 3.59; H29 -3.42 -0.26 4.54; H30 -4.03 -0.76 2.93; H31 -4.82 0.57 3.79; C32 -0.43 1.49 2.34; H33 -0.53 2.53 2.63; C34 0.93 0.96 2.26; H35 1.76 1.67 2.40; O36 4.98 0.05 1.37; Ru(s) 3.43 -0.87 0.11; Ru(s) 0.78 -0.85 0.01; Ru(s) -1.92 -0.84 0.05; Ru(s) -3.30 1.53 -0.01; Ru(s) -0.55 1.57 0.03; Ru(s) 6.28 -0.87 0.07; Ru(s) 4.87 1.61 0.06"}}, "notes": ["Ru(cymene)(tmm)* is taken as it lands from the gas, with no full bond from its Ru to the slab. A form with one may be much lower, and may be the one in which it lands on another face.", "Whatever has over nine atoms other than H is in a wider cell than the rest. Each energy is taken against its own cell's clean slab."], "doubts": ["Some of these results are doubtful; see the notes after them."], "notes_on_the_results": {"doubts": ["Ru(cyclo[C(CH(CH3)2)CHCHC(CH2)CHCH])(tmm)* has a ring that lies on the slab, and holds its Ru by only one carbon, so it's well on the way to splitting."]}, "run_times": ["a search for a fragment's poses with the learned potential PET-MAD (135 atoms): 1,266 s on 16 vCPUs (AMD EPYC).", "a search for a step's saddles with the learned potential PET-MAD (136 atoms): 3,405 s on 16 vCPUs (AMD EPYC).", "rev-vdW-DF2 search for a saddle and its ends in our DFT code, with the learned potential PET-MAD choosing the steps, 2 runs (136 atoms): 2,002 to 5,706 s each on 16 vCPUs (AMD EPYC).", "rev-vdW-DF2 relaxation of a slab in our DFT code (100 atoms): 82 s on 16 vCPUs (AMD EPYC).", "rev-vdW-DF2 single point on a slab in our DFT code, with a search for lower electronic states, 2 runs (100 atoms): 47 to 779 s each on 16 vCPUs (AMD EPYC).", "r²SCAN+rVV10 single point on a slab in our DFT code, with a search for lower electronic states, 2 runs (100 to 136 atoms): 266 to 489 s each on 16 vCPUs (AMD EPYC).", "optB88-vdW single point on a slab in our DFT code, with a search for lower electronic states, 2 runs (100 to 136 atoms): 78 to 180 s each on 16 vCPUs (AMD EPYC, Intel Xeon).", "RPBE single point on a slab in our DFT code, with a search for lower electronic states, 2 runs (100 to 136 atoms): 54 to 138 s each on 16 vCPUs (AMD EPYC).", "searches for saddles and their ends with a learned potential, and not DFT (136 atoms): 26 s on one shared H100.", "a run of our DFT code that needed more memory (136 atoms): 1,226 s on 16 vCPUs (AMD EPYC).", "rev-vdW-DF2 single point on a slab in our DFT code, with a search for lower electronic states (136 atoms): 581 s on 32 vCPUs (AMD EPYC).", "rev-vdW-DF2 force constants of an adsorbate by finite differences in our DFT code, 6 runs (136 atoms): 1,723 to 2,461 s each on 16 vCPUs (AMD EPYC)."]}